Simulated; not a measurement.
{"formula": "Cu2HfS3", "space_group": "C2/m", "property": "elastic stiffness", "method": {"name": "r²SCAN, from the stresses under strains of about 1% with the atoms relaxed, at 0 K", "program": "dft", "known_error": "In our tests of r²SCAN on semiconductors and insulators without moments, the bulk modulus was typically 6% from the measured one (167 crystals), and the shear modulus 4%, mostly too high (57)."}, "notes": ["The constants are the independent ones, in Voigt's notation, with x along a and y in the plane of a and b.", "The first three moduli are a polycrystal's, as Hill's means of Reuss's and Voigt's bounds, and they give the sound speeds and the Debye temperature. The hydrostatic bulk modulus is a single crystal's, in the limit of zero pressure. The minimum conductivity is Cahill's estimate of what vibrations alone would carry in the same solid fully disordered, at high temperature, and isn't the crystal's.", "An elastically stable crystal can still have unstable vibrations.", "The values leave out spin–orbit coupling.", "The remaining notes are on the crystal's structure and ground state.", "r²SCAN puts Cu's and Ag's filled d levels too high, so such a compound's gap is typically 0.6 to 1.1 eV too narrow, and can close."], "caution": "Some of these results are doubtful; see the notes after them.", "structure": {"cell": {"a": 18.286, "b": 3.725, "c": 6.588, "beta": 95.79}, "sites": [["Cu", "4i", 0.0416, 0, 0.1735], ["Cu", "4i", 0.2973, 0, 0.5313], ["Hf", "4i", 0.3499, 0, 0.9549], ["S", "4i", 0.0866, 0, 0.8467], ["S", "4i", 0.2434, 0, 0.2142], ["S", "4i", 0.4165, 0, 0.6525]], "relaxed_in": "r²SCAN", "starting_structure": "a calculated one from the Alexandria database"}, "values": {"bulk_modulus_GPa": 54.9, "shear_modulus_GPa": 23.3, "young_modulus_GPa": 61.1, "poisson_ratio": 0.31, "elastically_stable": true, "elastic_constants_GPa": {"C11": 133, "C12": 45.5, "C13": 42.0, "C22": 133, "C23": 35.2, "C33": 69.4, "C44": 8.9, "C55": 31.4, "C66": 25.1, "C15": 23.5, "C25": 15.2, "C35": 20.3, "C46": 1.2}, "density_g_per_cm3": 5.98, "hydrostatic_bulk_modulus_GPa": 45.2, "bulk_modulus_bounds_GPa": [45.2, 64.6], "shear_modulus_bounds_GPa": [19.2, 27.3], "universal_anisotropy_index": 2.5, "bulk_over_shear_modulus": 2.36, "young_moduli_along_x_y_z_GPa": [98.5, 110, 47.4], "linear_compressibilities_along_x_y_z_per_TPa": [4.24, 3.98, 14.0], "longitudinal_sound_speed_km_per_s": 3.79, "transverse_sound_speed_km_per_s": 1.97, "mean_sound_speed_km_per_s": 2.21, "debye_temperature_K": 248, "minimum_lattice_thermal_conductivity_W_per_m_K": 0.61}, "ground_state": {"method": "r²SCAN", "program": "dft", "energy_above_hull_meV_per_atom": 8, "magnetic_order": "none"}, "notes_on_the_results": {"notes": ["The crystal is so anisotropic that its polycrystal's moduli are only a rough guide.", "The remaining notes are on the crystal's structure and ground state.", "The crystal lies 8 meV per atom above another structure of this formula, one built by analogy with a form of Tl₂ZrS₃, in space group P2_1/m."]}, "run_times": {"this_property": ["r²SCAN relaxation in a fixed cell for the elastic constants, 9 runs (12 atoms, 288 k-points): from 24 s (3 steps) to 93 s (5 steps) on 16 vCPUs (Intel Xeon), summing to 9.5 min.", "r²SCAN single point for the elastic constants (12 atoms, 288 k-points): 10 s on 16 vCPUs (Intel Xeon).", "Together these used 2.6 vCPU-hours."]}}